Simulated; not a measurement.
{"formula": "Mn2Ga2S5", "space_group": "P-3m1", "property": "Bader charges", "method": {"name": "r²SCAN+rVV10, with Bader's analysis of the density", "program": "our DFT code", "known_error": "In our tests on over 100 crystals, our DFT code's and VASP's mean charges of an element differed by 0.01 e in the median, and by about 0.3 e at most, in perchlorates, where our DFT code's match a calculation with all the electrons."}, "notes": ["Sites are numbered by element in the order of the structure's list, and are given only where an element's atoms differ by 0.05 e or more.", "A Bader charge is not an oxidation state: in a salt it's usually smaller, and in an alloy it also counts how the atoms share the space.", "Our own script averages the atoms' charges, and gives any maximum of the density on a bond between two like atoms of a non-metal or metalloid to those atoms.", "The remaining notes are on the crystal's structure and ground state.", "Without a U, the gap in r²SCAN+rVV10 of a compound with moments on an open d shell can be several times too narrow.", "r²SCAN+rVV10 can choose the wrong magnetic order, or give one to a crystal that really has none."], "caution": "The crystal's structure or ground state is in some doubt; see the notes after the results.", "structure": {"cell": {"a": 3.671, "c": 15.216}, "sites": [["Mn", "2d", "1/3", "2/3", 0.0985], ["Ga", "2d", "1/3", "2/3", 0.6698], ["S", "1a", 0, 0, 0], ["S", "2d", "1/3", "2/3", 0.3958], ["S", "2d", "1/3", "2/3", 0.8136]], "relaxed_in": "r²SCAN+rVV10", "starting_structure": "a calculated one from the Materials Project"}, "values": {"mean_charges_e": {"Mn": 1.29, "Ga": 1.3, "S": -1.04}, "charges_of_unlike_sites_e": {"S1": -1.27, "S2": -0.89, "S3": -1.07}, "mean_basin_volumes_Å3": {"Mn": 11.0, "Ga": 12.7, "S": 26.1}}, "ground_state": {"method": "r²SCAN+rVV10", "program": "our DFT code", "energy_above_hull_meV_per_atom": 14, "magnetic_order": "antiferromagnetic"}, "notes_on_the_results": {"notes": ["The remaining notes are on the crystal's structure and ground state.", "In its magnetic order, a distortion shifts atoms by up to 0.03 Å, which is averaged out in the structure that is given."]}, "run_times": {"this_property": ["Our DFT code, r²SCAN+rVV10 single point with Bader charges (18 atoms, 100 k-points, spin-polarised): 28 s on 16 vCPUs (AMD EPYC)."]}}